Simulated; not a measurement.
{"defect": "a dangling bond on Si, backed by two Si and one Ge (a centre of the Pb family)", "passivant": "N in place of the Si", "place": "0.9 Å into the Si₀.₅Ge₀.₅ from interface 1, strained Si₀.₅Ge₀.₅(001) under SiO₂", "stack": "SiO₂ on strained Si₀.₅Ge₀.₅(001)", "series": ["one dangling bond's passivants (at H106, a dangling bond on Si, backed by two Si and one Ge (a centre of the Pb family)) in a stack of SiO₂ on strained Si₀.₅Ge₀.₅(001), by the passivant", "N in place of the Si on the dangling bonds in a stack of SiO₂ on strained Si₀.₅Ge₀.₅(001)", "N in place of the X (X is the site's own atom), at the dangling bond that H106 leaves in a stack of SiO₂ on Si(001) (model 3), and in stacks of the same bonding, by the channel's share of Ge"], "model": "The clean cell has 208 atoms and is 10.9 × 10.9 Å in the plane. It repeats 18 Å of Si₀.₅Ge₀.₅ and 12 Å of amorphous SiO₂, with no vacuum. In the plane the Si₀.₅Ge₀.₅ has r²SCAN's lattice constant of Si (a = 5.444 Å). The alloy is ordered, but its atoms that bond to the film's anions are all Si, and so are those that bear H. Its band edges are those of a 16-atom cell, which in r²SCAN lay within 0.06 eV (about 10% of the gap) of the mean of six random 64-atom ones. The film is one small, fully bonded network of about 2.2 g/cm³, which stands in for the glass. The channel's atoms with one, two and three bonds to O number 2, 5 and 2 at interface 1, and 2, 5 and 0 at interface 2. The cell has the bonds of a model of SiO₂ on Si(001). That is one of 48 networks that were annealed by switching bonds under a model of springs, with six H atoms on chosen sorts of site. The learned potential PET-MAD relaxed the lowest, and r²SCAN chose among eight for a low energy, a clean gap, a small field in the channel and a usual density. The cell was aged until 47 anneals and pushes with PET-MAD proposed nothing that r²SCAN put 0.01 eV lower. r²SCAN then relaxed its atoms and its period. A real interface has many local structures, and this is only one. The disorder of so small a cell leaves a built-in field of about 0.5 V/nm in the film, in HSE06, which shifts its levels with depth.", "method": "Plane-wave PAW DFT in our DFT code, with waves that fade out about a cutoff of 510 eV and end at 561, the one k-point (¼, ¼, ¼) and 0.01 eV of Gaussian smearing. The meta-GGA r²SCAN and the screened hybrid HSE06 each relaxed all the atoms, at a fixed lattice. The learned potential PET-MAD, which knows no charge, relaxed 10 starts of the bare defect and 17 with the passivant, and proposed their forms. Rough neutral single points, and then the relaxed states' orbitals, suggested which charges could be stable with the Fermi level between about -1.6 and 2.5 eV on HSE06's scale below. No charge past ±4 was tried, nor past ±2 in a cell that differs from the clean one only by an O atom or an added H. r²SCAN relaxed the likeliest forms, and any that were built by rule, with the charge +1, 0 or −1 when bare and +1, 0, −1 or −2 with the passivant. HSE06 relaxed the lowest of them, and further starts. Each charge's lowest state was then solved again with a free spin and a search for lower electronic states. A charge counts only if it stays at the defect, and its periodic images are removed by this study's own solution of Komsa and Pasquarello's model for layered dielectrics. The single points are only of the charges that HSE06 holds. So small a cell can't show a shallow level. A layer's band edges are calculated apart, in the same functional on a k-mesh, and lined up by the potential at its inner atoms. They are the bulk material's, and lack a thin layer's confinement, though a monolayer's are those of the lone sheet. A crystal's have r²SCAN's shift from spin–orbit coupling, which nothing else has, and a glass's lie in the tails of its bands. No energy has vibrations or temperature.", "known_errors": "Against 10 measured activation energies of H₂'s reaction with dangling bonds and of the H's loss, with zero-point terms, HSE06 was 0.35 eV off on average (16% of their size). That missed our marks, but beat predicting no change between like cases. The others' mean misses were: HISS 0.36 eV (17%), r²SCAN 0.39 eV (18%). At the Si and Ge of a channel, its barriers counted from H₂ in the gas were on average 0.33 eV too low (21%), and its energies to free an H atom 0.48 eV too high (18%). Some of the measured barriers count from H₂ dissolved in the oxide, which could move that first error by 0.1 eV (6%) either way. Those are all in Si, SiGe, SiC or SiO₂, and no other material's, passivant's or step's energy was checked. r²SCAN's anharmonic X–H stretches were on average 2.6% from 12 measured ones, some of them on free surfaces. That failed our check, as it did no better between like cases than predicting no change. Against 10 measured levels of dangling bonds at Si and SiC under SiO₂, HSE06 was 0.58 eV off on average (28% of the gap). That failed our check, as it did no better between like cases than predicting no change. On Si its +1/0 levels were on average 0.31 eV too low (28%), and its 0/−1 levels 0.13 eV too high (12%). On SiC those of a C adatom over a second-layer C, which may not be the measured centre, were 2.01 eV too high (62%). Against 46 measured levels of main-group defects in bulk crystals, placed in the middle of such stacks' channels, HSE06 gave a value for 43, and was 0.13 eV off on average (7% of the gap). That missed our marks, but beat predicting no change between like cases. Against 24 measured levels of transition metals placed likewise, HSE06 was 0.18 eV off on average (13% of the gap). That passed our check. Against 9 measured levels in insulators, which are less surely assigned, HSE06 gave a value for 7, and was 0.54 eV off on average (8% of the insulator's calculated gap), mostly too low. That missed our marks, but beat predicting no change between like cases. Against 36 measured valence offsets at insulators, HSE06 was 0.73 eV off on average (36% of their size), mostly too low. That missed our marks, but beat predicting no change between like cases. HSE06's isotropic hyperfine couplings were a median of 22% from 9 measured ones. That missed our marks, but beat predicting no change between like cases. This stack's HSE06 barrier for electrons from Si₀.₅Ge₀.₅ into amorphous SiO₂, as a mean over its interfaces, is 0.70 eV (23%) under one laboratory's measurement. A 4×4 k-mesh moved r²SCAN's formation energies of seven defects by up to 0.03 eV (about 1%) in a stack on Si that is 12 Å wide, and a Si vacancy's by 0.18 eV (about 5%) in one of 11 Å. The search for forms had one round unless the method says two, and it can miss a lower one, above all in a glass. After one round, a harder search put some charge over 0.1 eV lower in r²SCAN in 18 of 70 random defects, by 0.55 eV on average (19% of those formation energies) and up to 1.3. After two, a third round did so in 8 of 50 others, by 0.47 eV on average (23% of those formation energies) and up to 1.0. A state with fewer than two unpaired electrons had our DFT code's light search for lower electronic states, and its standard one lowered none of 180 such states. In 139 defects, VASP's r²SCAN levels on the same structures differed by 0.02 eV on average (0.8% of the first layer's HSE06 gap). In 73 cases drawn at random, a wider search from another seed found a passivated form over 0.1 eV lower in r²SCAN for 21, by up to 3.44 eV (74% of its binding energy). In 69 cases, VASP's r²SCAN binding energy on the same structures differed by 0.03 eV on average (0.5%).", "notes": ["At a level outside the gap of Si₀.₅Ge₀.₅, one of the two charges would in time give its carrier to those bands. It stays at the defect here, since this thin cell's gap is wider or its own atoms hold it."], "conventions": "Edges, levels and orbitals count from each functional's own valence edge of Si₀.₅Ge₀.₅, where that layer comes nearest to the bare defect. A built-in field makes that edge vary with depth, which moves any energy that changes the charge. A binding energy is what it takes to remove the passivant, and a reaction energy is negative where passivation gives energy off. A solid element has its r²SCAN structure, a dense k-mesh, and no spin unless it's Cr, Mn, Fe, Co or Ni. An energy at an edge or at mid-gap has the Fermi level there in Si₀.₅Ge₀.₅, and each defect in its lowest held charge. Atoms keep their numbers in the clean stack, added ones follow those, and z runs across the layers. Each near atom is at its periodic image nearest the defect, so a bond may cross the cell's edge. An IAO charge is an atom's charge in our DFT code's intrinsic atomic orbitals.", "band_edges_eV": {"HSE06": {"Si₀.₅Ge₀.₅": {"valence": 0.0, "conduction": 0.74}, "amorphous SiO₂": {"valence": -3.99, "conduction": 3.48}}, "HISS": {"Si₀.₅Ge₀.₅": {"valence": 0.0, "conduction": 0.98}, "amorphous SiO₂": {"valence": -4.53, "conduction": 4.01}}, "TASK": {"Si₀.₅Ge₀.₅": {"valence": 0.0, "conduction": 0.72}, "amorphous SiO₂": {"valence": -3.8, "conduction": 4.69}}, "r²SCAN": {"Si₀.₅Ge₀.₅": {"valence": 0.0, "conduction": 0.42}, "amorphous SiO₂": {"valence": -3.37, "conduction": 2.99}}, "G₀W₀ from HSE06, in the bulk crystal, on HSE06's scale, with no like correction to the defect's levels": {"known_error": "G₀W₀'s edges aren't shown to be better than the hybrids'. It has no vertex terms or vibrations, its gap of Si is 1.41 eV, or 26% over the 1.12 measured at room temperature, and a start from r²SCAN made seven crystals' gaps 6 to 15% narrower.", "Si₀.₅Ge₀.₅": {"valence": -0.55, "conduction": 0.43}}}, "reaction_energy_at_mid-gap_eV": {"exchanging atoms with N₂ molecules and Si": {"HSE06": -1.54, "HISS": -1.55, "r²SCAN": -1.57}}, "effect on the gap of Si₀.₅Ge₀.₅": {"bare, it has a deep level in the gap; with the passivant, it is neutral across the gap": ["HSE06", "HISS", "TASK", "r²SCAN"]}, "lowest_held_charges_as_the_Fermi_level_rises_through_that_gap": {"bare": {"HSE06": ["0", "−1"], "HISS": ["0", "−1"], "TASK": ["0", "−1"], "r²SCAN": ["0", "−1"]}, "passivated": {"HSE06": ["0"], "HISS": ["0"], "TASK": ["0"], "r²SCAN": ["0"]}}, "charge_transition_levels_eV": {"bare": {"+1/0": {"HSE06": -0.37, "HISS": -0.34, "TASK": -0.56}, "0/−1": {"HSE06": 0.3, "HISS": 0.62, "TASK": 0.09, "r²SCAN": 0.1}}, "passivated": {"0/−1, which are never the lowest together in HSE06": {"HSE06": 1.36, "HISS": 1.59, "TASK": 1.09, "r²SCAN": 1.02}, "0/−2": {"HSE06": 1.23, "HISS": 1.47, "TASK": 1.0}, "−1/−2, which are never the lowest together in HSE06": {"HSE06": 1.1, "HISS": 1.35, "TASK": 0.91}}}, "agreement_of_the_functionals": {"all_give_the_reaction_with_the_elements_one_sign": true}, "bare_at_mid-gap_in_HSE06": [{"charge": "−1", "net_spin_moment_mu_B": 0, "atoms": [{"atom": "Si100", "bonds_angstrom": {"Si105": 2.309, "Si92": 2.338, "Ge93": 2.435}, "bond_angles_degrees": [90.0, 100.4, 102.4], "iao_charge": -0.28, "iao_charge_in_the_clean_stack": 0.06}], "largest_move_of_a_host_atom_angstrom": {"within 5 Å": 0.42, "beyond": 0.05}, "localised_orbitals": [{"eV": -0.02, "spin": "both", "filling": 1.0, "share_on_the_near_atoms": 0.61, "largest_shares": {"Si100": 0.31, "Si105": 0.06, "Ge103": 0.05}}], "included_correction_for_periodic_images_eV": 0.05}], "passivated_in_HSE06": [{"charge": "0", "net_spin_moment_mu_B": 0, "atoms": [{"atom": "N209", "bonds_angstrom": {"Si105": 1.739, "Si92": 1.782, "Ge93": 2.009}, "bond_angles_degrees": [108.3, 121.8, 124.3], "iao_charge": -0.98}], "new_bonds_angstrom": {"Si92–N209": 1.78, "Ge93–N209": 2.01, "Si105–N209": 1.74}, "largest_move_of_a_host_atom_angstrom": {"within 5 Å": 0.54, "beyond": 0.46}, "included_correction_for_periodic_images_eV": 0.0, "near_atoms_angstrom": {"N209": [0.0, 0.0, 0.0], "Si105": [0.83, -0.58, 1.41], "Si92": [-1.2, -0.94, -0.92], "Ge93": [1.15, 1.39], "O174": [1.3, 0.74, 2.27], "O200": [0.07, -1.51, 2.55], "Ge103": [2.57, -2.06, 0.67], "Ge84": [-0.06, -2.42, -2.45], "Si99": [-2.38, -2.62, 0.34], "Si87": [2.58, 0.22, -2.45], "Si83": [-2.73, 0.15, -2.41], "Ge82": [-0.21, 2.92, -2.23], "O208": [-1.23, -3.68, 0.8], "Si101": [2.92, 2.68, 0.33], "Ge95": [1.51, -3.58, -1.01], "O107": [-3.24, 2.5, -0.52], "O190": [-3.18, -2.09, 1.65]}}, {"charge": "−1", "net_spin_moment_mu_B": 1, "atoms": [{"atom": "N209", "bonds_angstrom": {"Si105": 1.662, "Si92": 1.687}, "bond_angles_degrees": [136.4], "iao_charge": -1.06}, {"atom": "Ge93", "bonds_angstrom": {"Si87": 2.395, "Si101": 2.425, "Ge82": 2.433}, "bond_angles_degrees": [99.4, 104.3, 111.1], "iao_charge": -0.07, "iao_charge_in_the_clean_stack": -0.16}], "new_bonds_angstrom": {"Si92–N209": 1.69, "Si105–N209": 1.66}, "largest_move_of_a_host_atom_angstrom": {"within 5 Å": 0.48, "beyond": 0.38}, "hirshfeld_spins": {"Ge93": 0.31, "N209": 0.17, "Si101": 0.07, "Si87": 0.06}, "hyperfine_couplings_MHz": [{"atom": "Ge93", "isotope": "Ge-73", "isotropic": -282.7, "principal_values": [-310.1, -269.3, -268.6]}, {"atom": "N209", "isotope": "N-14", "isotropic": 48.8, "principal_values": [39.2, 39.7, 67.6]}, {"atom": "Si94", "isotope": "Si-29", "isotropic": -38.6, "principal_values": [-49.8, -33.7, -32.3]}, {"atom": "Si101", "isotope": "Si-29", "isotropic": -6.2, "principal_values": [-21.2, 0.5, 2.1]}], "localised_orbitals": [{"eV": 0.64, "spin": "up", "filling": 1.0, "share_on_the_near_atoms": 0.6, "largest_shares": {"Ge93": 0.28, "N209": 0.14, "Si101": 0.07, "Si87": 0.06}}], "included_correction_for_periodic_images_eV": 0.04}, {"charge": "−2", "net_spin_moment_mu_B": 0, "atoms": [{"atom": "N209", "bonds_angstrom": {"Si105": 1.63, "Si92": 1.657}, "bond_angles_degrees": [141.9], "iao_charge": -1.13}], "new_bonds_angstrom": {"Si92–N209": 1.66, "Si105–N209": 1.63}, "largest_move_of_a_host_atom_angstrom": {"within 5 Å": 0.55, "beyond": 0.4}, "localised_orbitals": [{"eV": 0.74, "spin": "both", "filling": 1.0, "share_on_the_near_atoms": 0.51, "largest_shares": {"Ge93": 0.27, "N209": 0.15, "Si101": 0.06, "Si87": 0.06}}], "included_correction_for_periodic_images_eV": 0.11}], "charges_tried_and_not_held_with_the_passivant": {"HSE06": {"+1": "a hole lay in the stack's own filled states, wholly or in part"}, "r²SCAN": {"+1": "a hole lay in the stack's own filled states, wholly or in part"}}, "run_times": ["r²SCAN relaxation in our DFT code, 6 runs (207 to 208 atoms): 57 to 195 s each on 16 vCPUs (AMD EPYC).", "search of the defect's forms with the learned potential PET-MAD, 2 runs (207 atoms): 127 to 131 s each on 16 vCPUs (Intel Xeon).", "r²SCAN single point with a search for lower states in our DFT code, 5 runs (207 to 208 atoms): 113 to 352 s each on 16 vCPUs (AMD EPYC).", "r²SCAN rough single points on the proposed forms in our DFT code, 3 runs (207 atoms): 35 to 93 s each on 16 vCPUs (AMD EPYC, Intel Xeon).", "HSE06 relaxation in our DFT code (208 atoms): 292 s on 16 vCPUs (AMD EPYC).", "HSE06 single point with a search for lower states in our DFT code, 3 runs (207 to 208 atoms): 31 to 33 s each on one H200.", "HSE06 relaxation in our DFT code, 2 runs (207 atoms): 13 to 28 s each on one H200.", "HSE06 relaxation in our DFT code, 5 runs (207 atoms): 17 to 35 s each on one H100.", "HSE06 single point with a search for lower states in our DFT code, 4 runs (207 atoms): 35 to 40 s each on one H100.", "HISS single point with a search for lower states in our DFT code, 3 runs (207 atoms): 61 to 65 s each on one H200.", "HISS single point with a search for lower states in our DFT code, 4 runs (207 to 208 atoms): 48 to 76 s each on one H100.", "TASK single point with a search for lower states in our DFT code, 4 runs (207 to 208 atoms): 99 to 508 s each on 16 vCPUs (AMD EPYC).", "r²SCAN relaxation in our DFT code, 11 runs (207 to 208 atoms): 12 to 22 s each on one H100.", "r²SCAN single point with a search for lower states in our DFT code, 3 runs (207 atoms): 12 to 34 s each on one H100.", "TASK single point with a search for lower states in our DFT code, 3 runs (207 atoms): 14 to 17 s each on one H100."]}